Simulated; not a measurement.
{"formula": "Ba2PdNpS6", "space_group": "C2/m", "property": "electric field gradients and quadrupole couplings", "method": {"name": "r²SCAN+rVV10", "program": "dft", "known_error": "In our tests on 74 crystals, none a known magnet or with a U, 83 quadrupole couplings lay typically 10% from the measured ones, but small ones can be far off, and in four salts with nearly degenerate d orbitals Fe's Mössbauer splittings were mostly 1.6 to 3 times too large."}, "notes": ["The gradients are for atoms at rest. Vzz is the tensor's principal value of largest size. A coupling is the size of eQVzz/h, for the isotope's tabulated quadrupole moment Q (Stone, IAEA, INDC(NDS)-0833, 2021). A site's number counts its element's sites in the structure's order.", "Spin–orbit coupling is left out, which can move the gradients at and beside Np. In our tests it moved some heavy elements' by next to nothing, and Bi's in Bi₂Se₃ by over half.", "The gradients are those of the magnetic state, whose order, uneven filling of the orbitals or slight distortion can give a site a gradient or an asymmetry that the structure's symmetry forbids. Where it makes a site's atoms differ, the largest is given. An NQR line leaves out the hyperfine field of that order, which would split it.", "The remaining notes are on the crystal's structure and ground state.", "A partly filled 5f shell has several states in r²SCAN, and a calculation can end in one that is up to 0.1 eV per atom above the lowest, with another gap and another ranking of the magnetic orders. An order of the 5f electrons can distort a crystal far more here than it really does: in our tests it strained a cubic one by 3.5%.", "The ground state's moments on neptunium are the spins alone, without the orbital moments that spin–orbit coupling brings. The real moments on neptunium, and their order, may be quite different, or they may vanish.", "r²SCAN puts the filled 5f levels of neptunium too high and the empty ones too low, so the real gap may be much wider than r²SCAN's.", "The ground state's band edges weren't searched for again with spin–orbit coupling, so its gap with that may be too wide. The ground state's two gaps alone don't show whether spin–orbit coupling has inverted the bands.", "r²SCAN+rVV10 can choose the wrong magnetic order, or give one to a crystal that really has none."], "caution": "Some of these results are doubtful; see the notes after them.", "structure": {"cell": {"a": 11.895, "b": 6.881, "c": 12.547, "beta": 107.38}, "sites": [["Ba", "4i", 0.1308, 0, 0.3991], ["Ba", "4i", 0.3091, 0, 0.8722], ["Pd", "2a", 0, 0, 0], ["Pd", "2d", 0, 0.5, 0.5], ["Np", "4i", 0.3983, 0, 0.2356], ["S", "4i", 0.1703, 0, 0.161], ["S", "4i", 0.3818, 0, 0.6286], ["S", "8j", 0.0819, 0.2446, 0.9091], ["S", "8j", 0.1221, 0.2492, 0.6124]], "relaxed_in": "r²SCAN+rVV10", "starting_structure": "a calculated one from the Alexandria database"}, "values": {"sites": {"Ba1": {"Vzz_1e21_V_per_m2": -6.8, "asymmetry": 0.58, "isotope": "137Ba", "quadrupole_coupling_size_MHz": 38.8, "highest_NQR_line_MHz": 20.4}, "Ba2": {"Vzz_1e21_V_per_m2": -3.2, "asymmetry": 0.34, "isotope": "137Ba", "quadrupole_coupling_size_MHz": 18.3, "highest_NQR_line_MHz": 9.31}, "Pd1": {"Vzz_1e21_V_per_m2": null}, "Pd2": {"Vzz_1e21_V_per_m2": null}, "Np": {"Vzz_1e21_V_per_m2": null}, "S1": {"Vzz_1e21_V_per_m2": 11.4, "asymmetry": 0.39, "Vzz_axis": "towards a neighbouring Pd", "isotope": "33S", "quadrupole_coupling_size_MHz": 19.1, "highest_NQR_line_MHz": 9.77}, "S2": {"Vzz_1e21_V_per_m2": 13.8, "asymmetry": 0.0, "Vzz_axis": "towards a neighbouring Pd", "isotope": "33S", "quadrupole_coupling_size_MHz": 23.1, "highest_NQR_line_MHz": 11.6}, "S3": {"Vzz_1e21_V_per_m2": 10.9, "asymmetry": 0.28, "Vzz_axis": "towards a neighbouring Pd", "isotope": "33S", "quadrupole_coupling_size_MHz": 18.4, "highest_NQR_line_MHz": 9.29}, "S4": {"Vzz_1e21_V_per_m2": 14.2, "asymmetry": 0.04, "Vzz_axis": "towards a neighbouring Pd", "isotope": "33S", "quadrupole_coupling_size_MHz": 23.8, "highest_NQR_line_MHz": 11.9}}}, "ground_state": {"method": "r²SCAN+rVV10", "program": "dft", "energy_above_hull_meV_per_atom": 79, "magnetic_order": "antiferromagnetic", "kind_of_order_is_decided_in_this_method": false}, "notes_on_the_results": {"notes": ["In 10²¹ V/m², Vzz comes out as −1.26 (asymmetry 0.93) at Pd1 and +2.67 (asymmetry 0.56) at Pd2. That isn't given as a value, since it's what is left of large parts that cancel, on which our codes have disagreed.", "In 10²¹ V/m², Vzz comes out as −18.9 (asymmetry 0.34) at Np. That isn't given as a value, since the f shell may be partly filled, and this calculation can't be relied on for which of its orbitals are filled.", "By Löwdin's projections, S1's p orbital along the axis of Vzz holds 1.35 electrons, and the two across it 1.61 each on average; S2's p orbital along the axis of Vzz holds 1.34 electrons, and the two across it 1.61 each on average; S4's p orbital along the axis of Vzz holds 1.34 electrons, and the two across it 1.60 each on average. These counts move charge from anions to cations, so they compare only between sites with like neighbours, and to about 0.03 electron. In our tests such counts followed large changes of a gradient, but not always those of about 10%.", "Where the asymmetry is near 1, Vzz's sign and axis say little.", "The remaining notes are on the crystal's structure and ground state.", "The crystal's relaxation began in space group R-3m with 20 atoms in the primitive cell, and didn't keep that symmetry.", "The magnetic order is undecided, since the states that were compared may fill their orbitals differently.", "Against the structure on which the magnetic orders were first compared, the lowest one's relaxation shifts atoms by up to 0.74 Å."]}, "run_times": {"this_property": ["r²SCAN+rVV10 single point with electric field gradients (40 atoms, 128 k-points, spin-polarised): 10 min on 16 vCPUs (Intel Xeon).", "r²SCAN+rVV10 single point (40 atoms, 128 k-points, spin-polarised): 16 min on 16 vCPUs (Intel Xeon).", "Together these used 7.1 vCPU-hours."]}}